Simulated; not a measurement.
{"formula": "CaNiRuP2", "space_group": "I-4m2", "property": "plasma frequency and Fermi velocity", "method": {"name": "r²SCAN", "program": "The DFT code and BoltzTraP2 26.3.1", "known_error": "In our tests on 28 metals, its plasma frequencies missed the measured ones by 13% in the median and were mostly too high, most of all in the magnets Fe and FeSn, at 1.7 and 2.6 times the measured."}, "notes": ["BoltzTraP2 interpolated the bands from 845 irreducible k-points. The sums over the Fermi surface are at 300 K, without spin–orbit coupling. The plasma frequency is Drude's, unscreened. All electrons are taken to have one mean free path λ, which isn't calculated. Correlations that make electrons heavier are left out.", "These are the figures of the magnetic order that is given, and can change much with that order."], "caution": "The crystal's structure or ground state is in some doubt; see the notes after the results.", "values": {"plasma_frequency_eV": 2.92, "rms_fermi_velocity_1e5_m_per_s": 3.99, "resistivity_times_mean_free_path_1e-16_ohm_m2": 24.0, "lowest_plasma_frequency_eV": 2.85, "highest_plasma_frequency_eV": 3.05, "resistivity_times_mean_free_path_along_best_axis_1e-16_ohm_m2": 24.0, "resistivity_times_mean_free_path_along_worst_axis_1e-16_ohm_m2": 24.1}, "structure": {"cell": {"a": 3.914, "c": 9.806}, "sites": [["Ca", "2a", 0, 0, 0], ["Ni", "2c", 0, 0.5, 0.25], ["Ru", "2d", 0, 0.5, 0.75], ["P", "4e", 0, 0, 0.3764]], "relaxed_in": "r²SCAN", "starting_structure": "a calculated one from the Open Quantum Materials Database"}, "ground_state": {"method": "r²SCAN", "program": "dft", "energy_above_hull_meV_per_atom": 86, "magnetic_order": "antiferromagnetic"}, "notes_on_the_results": {"notes": ["The plasma frequency is 2.85 eV in the ab plane and 3.05 along c, with a root mean square of 2.92. On their own k-mesh, these sums have 0.31 states per eV and atom at the Fermi level.", "The resistivity times λ is 24.0 × 10⁻¹⁶ Ω m² in the ab plane and 24.1 along c, with a harmonic mean of 24.0.", "The remaining notes are on the crystal's structure and ground state.", "DFT often gives a metal weak moments that the real one lacks, so this one's may not be real."]}, "run_times": {"this_property": ["r²SCAN single point with band energies, 8 runs (10 atoms, 600 k-points, spin-polarised): from 17 s (bands at 422 k-points) to 2.3 min (bands at 355 k-points) on 16 vCPUs, summing to 5.3 min.", "BoltzTraP2, band interpolation and Boltzmann transport, 4 runs (10 atoms, 12 bands): from 4 s (60 irreducible k-points) to 8 s (845 irreducible k-points) on 4 vCPUs (Intel Xeon), summing to 21 s.", "Together these used 87 vCPU-minutes."]}}